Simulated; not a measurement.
{"formula": "Tl2BaI4", "space_group": "Cmmm", "property": "Bader charges", "method": {"name": "r²SCAN+rVV10, with Bader's analysis of the density", "program": "our DFT code", "known_error": "In our tests on over 100 crystals, our DFT code's and VASP's mean charges of an element differed by 0.01 e in the median, and by about 0.3 e at most, in perchlorates, where our DFT code's match a calculation with all the electrons."}, "notes": ["Sites are numbered by element in the order of the structure's list, and are given only where an element's atoms differ by 0.05 e or more.", "A Bader charge is not an oxidation state: in a salt it's usually smaller, and in an alloy it also counts how the atoms share the space.", "Our own script averages the atoms' charges, and gives any maximum of the density on a bond between two like atoms of a non-metal or metalloid to those atoms.", "The values leave out spin–orbit coupling.", "The remaining notes are on the crystal's structure and ground state.", "Without spin–orbit coupling, the gap in r²SCAN+rVV10 of a halide of Tl or Pb is typically about 10% too narrow.", "With spin–orbit coupling a gap in r²SCAN+rVV10 is usually too narrow, so it needn't be nearer the real one than the gap without."], "values": {"mean_charges_e": {"Tl": 0.58, "Ba": 1.5, "I": -0.67}, "charges_of_unlike_sites_e": {"I1": -0.69, "I2": -0.64}, "mean_basin_volumes_Å3": {"Tl": 33.5, "Ba": 29.7, "I": 55.4}}, "structure": {"cell": {"a": 9.439, "b": 13.87, "c": 5.076}, "sites": [["Tl", "4e", 0.25, 0.25, 0], ["Ba", "2c", 0.5, 0, 0.5], ["I", "4g", 0.2521, 0, 0], ["I", "4j", 0, 0.2518, 0.5]], "relaxed_in": "r²SCAN+rVV10", "starting_structure": "a calculated one, made by putting other elements into a structure from the Materials Project or the Crystallography Open Database and relaxing it with the learned potential PET-OMat"}, "ground_state": {"method": "r²SCAN+rVV10", "program": "our DFT code", "energy_above_hull_meV_per_atom": 65, "magnetic_order": "none"}, "notes_on_the_results": {"notes": ["The basins leave out 4% of the cell, where the density is under 0.001 electrons per bohr³."]}, "run_times": {"this_property": ["Our DFT code, r²SCAN+rVV10 single point with Bader charges (7 atoms, 120 k-points): 31 s on 4 vCPUs (Intel Xeon)."]}}